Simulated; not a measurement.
{"formula": "Na2PuSnSe4", "space_group": "P2/m", "property": "relaxed structure and formation energy", "method": {"name": "r²SCAN+rVV10", "program": "dft", "known_error": "On compounds of Pa to Cm in our tests, with or without rVV10, it missed over 50 measured formation enthalpies by 0.07 to 0.08 eV per atom and 147 volumes by 2.2% on average."}, "notes": ["A learned potential took the relaxation's first steps, and DFT finished it. No distortion of lower symmetry was looked for, except any that an order of spins or orbitals brings, so the crystal may be unstable against one.", "The values with spin–orbit coupling rest on a further run, with no atom moved and the spins started along c. All the others leave it out. With Pa to Cm we haven't tested the coupling's effect on the formation energy against measurement, and it can differ much between functionals and between programs.", "The hull is built from a list of measured and predicted phases of these elements, in the same method. Most of those were relaxed by a learned potential and then loosely by DFT, which in a few left the potential's cell as it was.", "In our tests the cohesive energies of Th to Cm missed by up to 1 eV per atom.", "The density takes Pu's mass number as 244.", "The states at the Fermi level are averaged over about 0.1 eV.", "A label such as Na1 counts that element's sites, in the structure's order.", "The formation energy is relative to bcc Na, distorted δ-Pu (not its usual form, antiferromagnetic in r²SCAN+rVV10, unlike the real metal), grey Sn and trigonal Se.", "Our list of phases has no other structure of this formula, so none was compared.", "A partly filled 5f shell has several states in r²SCAN, and a calculation can end in one that is up to 0.1 eV per atom above the lowest, with another gap and another ranking of the magnetic orders.", "The moments on plutonium are the spins alone, without the orbital moment, which opposes the spin and is usually as large or larger. The real moments on plutonium, and their order, may be quite different, or they may vanish. With five 5f electrons plutonium's real moment is about 1 μB at most, and with six it is zero, so a larger spin here doesn't mean a larger real moment.", "Plutonium has no stable isotope, so this crystal is radioactive.", "r²SCAN+rVV10 can give a metal moments that are too large, or that the real one lacks, and can choose the wrong order."], "caution": "Some of these results are doubtful; see the notes after them.", "structure": {"cell": {"a": 7.228, "b": 4.161, "c": 7.241, "beta": 109.22}, "sites": [["Na", "1a", 0, 0, 0], ["Na", "1f", 0, 0.5, 0.5], ["Pu", "1e", 0.5, 0.5, 0], ["Sn", "1g", 0.5, 0, 0.5], ["Se", "2m", 0.2654, 0, 0.7509], ["Se", "2n", 0.2672, 0.5, 0.2569]], "relaxed_in": "r²SCAN+rVV10", "before_relaxation": {"source": "a calculated one from the Alexandria database", "space_group": "P2/m", "cell": {"a": 7.31, "b": 4.199, "c": 7.392, "beta": 109.2}, "sites": [["Na", "1a", 0, 0, 0], ["Na", "1f", 0, 0.5, 0.5], ["Pu", "1e", 0.5, 0.5, 0], ["Sn", "1g", 0.5, 0, 0.5], ["Se", "2m", 0.2722, 0, 0.7628], ["Se", "2n", 0.2696, 0.5, 0.2451]]}}, "values": {"formation_energy_eV_per_atom": -1.271, "energy_above_hull_meV_per_atom": 26, "cohesive_energy_eV_per_atom": 3.8, "band_gap_eV": 0.0, "states_at_fermi_level_per_eV_per_atom": 0.29, "unenhanced_sommerfeld_coefficient_mJ_per_K2_per_mol_of_atoms": 0.69, "density_g_per_cm3": 5.85, "volume_Å3_per_atom": 25.7, "magnetic_order": "antiferromagnetic", "kind_of_order_is_decided_in_this_method": true, "net_moment_μB_per_formula_unit": 0.0, "formation_energy_with_spin_orbit_eV_per_atom": -1.261, "band_gap_with_spin_orbit_eV": 0.0, "states_at_fermi_level_with_spin_orbit_per_eV_per_atom": 0.65, "dimensions_of_bonding": 3, "is_polar": false, "nearest_neighbours_Å": {"Sn–Se": 2.86, "Pu–Se": 2.89, "Na–Se": 3.0}, "neighbours": {"Na1": "6 Se at 3.03 Å [NaSe₆ octahedron, angles 87 to 93°]", "Na2": "6 Se (4 at 3.00 and 2 at 3.01 Å) [NaSe₆ octahedron]", "Pu": "6 Se (2 at 2.89 and 4 at 2.91 Å) [PuSe₆ octahedron, angles 87 to 93°]", "Sn": "6 Se (2 at 2.86 and 4 at 2.88 Å) [SnSe₆ octahedron]", "Se1": "1 Sn at 2.86 Å, 2 Pu at 2.91 Å and 3 Na (2 at 3.00 and 1 at 3.03 Å)", "Se2": "2 Sn at 2.88 Å, 1 Pu at 2.89 Å and 3 Na (1 at 3.01 and 2 at 3.03 Å)"}, "lowest_mixture_of_other_formulas": [{"formula": "NaPuSe2", "space_group": "R-3m", "share_of_atoms": 0.5, "formation_energy_eV_per_atom": -1.763, "structure_is_by_analogy": true}, {"formula": "Na2SnSe3", "space_group": "C2/c", "share_of_atoms": 0.375, "formation_energy_eV_per_atom": -0.949, "structure_is_by_analogy": true}, {"formula": "SnSe", "space_group": "Pnma", "share_of_atoms": 0.125, "formation_energy_eV_per_atom": -0.478, "structure_is_from": "the Materials Project"}], "energy_above_that_mixture_meV_per_atom": 26}, "notes_on_the_results": {"notes": ["Through its 6 Se, Na1 shares edges with 6 Na, 4 Pu and 2 Sn, and corners with 6 Sn. Through its 6 Se, Na2 shares edges with 6 Na, 2 Pu and 4 Sn, and corners with 6 Pu. Through its 6 Se, Pu shares edges with 6 Na, 2 Pu and 4 Sn, and corners with 6 Na. Through its 6 Se, Sn shares edges with 6 Na, 4 Pu and 2 Sn, and corners with 6 Na.", "It has no gap, as the valence and conduction bands overlap, by at least 0.57 eV. r²SCAN puts the filled 5f levels of plutonium too high and the empty ones too low, which can close a gap.", "With spin–orbit coupling it has no gap, as the valence and conduction bands overlap by at least 0.33 eV. Without it there is none, as they overlap by at least 0.57 eV. The two overlaps come from different k-points, so a change in them needn't all be the coupling's. Spin–orbit coupling's change in the states at the Fermi level is so large that it may come from a sharp peak in the density of states, and is then unreliable."]}, "run_times": {"relaxation_and_ground_state": ["The learned potential PET-OMat, first guess at the structure, which DFT may not use (8 atoms): 8 s on 4 vCPUs (AMD EPYC).", "r²SCAN+rVV10 single point (8 atoms, 48 k-points, spin-polarised): 2.0 min on 4 vCPUs (Intel Xeon).", "r²SCAN+rVV10 single point, 18 runs (spin-polarised): from 36 s (8 atoms, 240 k-points, light settings) to 7.2 min (32 atoms, 120 k-points) on 16 vCPUs, summing to 35 min.", "r²SCAN+rVV10 relaxation, 4 runs (spin-polarised): from 95 s (8 atoms, 420 k-points, 2 steps) to 9.9 min (32 atoms, 50 k-points, 6 steps) on 16 vCPUs, summing to 18 min.", "r²SCAN+rVV10 single point with band energies, 2 runs (16 atoms, 240 k-points, spin-polarised): 4.7 min (bands at 14 k-points) and 5.2 min (bands at 150 k-points) on 16 vCPUs (Intel Xeon).", "r²SCAN+rVV10 single point with density of states (16 atoms, 48 k-points, 384-point k-mesh for the density of states, spin-polarised): 2.3 min on 16 vCPUs (Intel Xeon).", "r²SCAN+rVV10+SOC single point with density of states (16 atoms, 48 k-points, 384-point k-mesh for the density of states): 9.8 min on 16 vCPUs (Intel Xeon).", "r²SCAN+rVV10+SOC single point with band energies (16 atoms, 48 k-points, bands at 14 k-points): 3.5 min on 16 vCPUs (AMD EPYC).", "Together these used 21 vCPU-hours."]}}